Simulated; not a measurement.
{"formula": "Ba2MgRhO6", "space_group": "Fm-3m", "property": "band gap", "method": {"name": "HSE06, without phonons or spin–orbit coupling", "program": "dft", "known_error": "In our one test on a magnet of a 4d or 5d metal HSE06's gap was about 2 eV wider than the measured one, and in 44 magnetic insulators of 3d metals it missed by 0.7 eV on average."}, "notes": ["Whether the gap is direct is judged in the zone of the magnetic cell, which is twice as large as the crystal's primitive cell and folds its bands.", "The remaining notes are on the crystal's structure and ground state.", "r²SCAN can choose the wrong magnetic order, or give one to a crystal that really has none."], "caution": "Some of these results are doubtful; see the notes after them.", "values": {"band_gap_eV": 1.0, "gap_type": "direct", "least_direct_gap_eV": 1.0}, "structure": {"cell": {"a": 8.064}, "sites": [["Ba", "8c", 0.25, 0.25, 0.25], ["Mg", "4a", 0, 0, 0], ["Rh", "4b", 0.5, 0.5, 0.5], ["O", "24e", 0.2598, 0, 0]], "relaxed_in": "r²SCAN", "starting_structure": "a calculated one from the Alexandria database"}, "ground_state": {"method": "r²SCAN", "program": "dft", "energy_above_hull_meV_per_atom": 0, "band_gap_eV": 0.29, "magnetic_order": "antiferromagnetic"}, "notes_on_the_results": {"notes": ["HSE06 can hold up moments and open a false gap in a compound of a 4d or 5d metal that is really a metal, as many ruthenates and molybdates are.", "The remaining notes are on the crystal's structure and ground state.", "The ground state leaves out spin–orbit coupling, which is strong on Rh, and can change or remove the moments, and with them the order and any gap."]}, "run_times": {"this_property": ["HSE06 single point, 2 runs (20 atoms, 32 k-points, spin-polarised): 27 to 33 s each on 16 vCPUs (AMD EPYC).", "PBEsol+U single point, 4 runs (20 atoms, 18 k-points, spin-polarised): 8 to 14 s each on 4 vCPUs (AMD EPYC), summing to 40 s.", "PBEsol+U search for the lowest filling of the orbitals (20 atoms, 18 k-points, spin-polarised, light settings): 7 s on 4 vCPUs (AMD EPYC).", "HSE06 single point with band energies (20 atoms, 32 k-points, bands at 3 k-points, spin-polarised): 38 s on 16 vCPUs (AMD EPYC).", "Together these used 29 vCPU-minutes."]}}